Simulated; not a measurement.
{"material": "amorphous Si₀.₆Sn₀.₄O₂ on GaN", "family": "amorphous insulators on GaN and silicon carbide", "design": {"channel": "GaN", "host": "Si", "guest": "Sn", "share": 0.4, "nitrogen": 0}, "what": "one periodic stack of amorphous Si₀.₆Sn₀.₄O₂ and GaN(0001), with two interfaces", "formula": "Ga120Sn16H18N120O89Si24", "method": "Quenched from the melt with the learned potential PET-MAD, and partly relaxed in r²SCAN with the channel's inner planes held. The barriers use this stack's line-up, HSE06 edges for the channel, and dielectric-dependent PBE0 edges for the vibrating glass. The channel is two mirrored halves, whose backs are capped with hydrogen and face each other across a gap.", "check_against_measurements": {"summary": "Barriers for holes were compared with 18 photoemission values from three groups, mostly of simple oxides on GaN. A change of insulator within one group's values was 0.63 eV off, against 1.03 eV for predicting no change, but among the metal oxides alone it was hardly better than predicting no change. Barriers for electrons failed the same check (1.6 eV off, no better than no change), and oxynitrides, the interface's own dipole and the other properties are unchecked.", "properties": {"barrier for holes": {"bar": "missed, with an error in a change of 0.63 eV, where 0.5 was allowed and predicting no change gives 1.03", "least_change_taken_as_resolved": "0.65 eV"}}, "failed": {"barrier for electrons": "an error in a change of 1.63 eV, against a bar of 0.50 and 1.60 for predicting no change"}}, "known_limit": "Against 12 measured cases on GaN and SiC, ten of this method's conduction edges were within about 0.8 eV, as often high as low. MgO's was about 3 eV too low, and that of an oxide of Al and Ti 1.5 eV too high. So a change in the barrier for electrons between insulators was no better than predicting none.", "caveats": ["By our own rule, a cell is partly crystallised if its cations' strongest Bragg peak is over half a perfect crystal's. Glassy ones have 0.15 to 0.4 of it, and some lie between.", "The hybrid's gaps of these glasses can miss those of real films by about 2 eV either way. Silica's is 9.9 eV against a measured 8.9 (Afanas'ev and Stesmans, 2000), and MgO's barriers on GaN are 2.3 eV for holes and 0.1 for electrons, against a measured 1.2 and 2.8 (Supardan and colleagues, 2019)."], "against_photoemission": "This very pair wasn't compared. In the check's SiO₂ on GaN, the barrier for holes is within 0.1 eV of the median of 2 series of measurements (whose values span 1.2 eV). This design may miss by another amount.", "quench_ps": 13.8, "partly_crystallised": false, "strongest_bragg_peak_of_the_cations": 0.171, "barriers_ev": {"electrons": -0.421, "holes": 3.325}, "r2scan_gap_at_one_k_point_ev": 0.662, "largest_force_left_ev_angstrom": 0.112, "structure_from_learned_potential": {"lattice_angstrom": [[9.567, 5.524, 0.0], [-9.567, 5.524, 0.0], [0.0, 0.0, 48.895]], "sites_fractional": [["Ga", 0.9989, 0.507, 0.5766], ["Ga", 0.1692, 0.8308, 0.5738], ["Ga", 0.9863, 0.9804, 0.5721], ["Ga", 0.1567, 0.3214, 0.5781], ["Ga", 0.3295, 0.663, 0.5748], ["Ga", 0.3309, 0.1664, 0.5747], ["Ga", 0.5111, 0.503, 0.573], ["Ga", 0.6553, 0.8246, 0.5755], ["Ga", 0.496, 0.9972, 0.5729], ["Ga", 0.6648, 0.3334, 0.5728], ["Ga", 0.8276, 0.6721, 0.5739], ["Ga", 0.8305, 0.1659, 0.5747], ["N", 0.166, 0.6628, 0.5604], ["N", 0.331, 0.0008, 0.5609], ["N", 0.1562, 0.1563, 0.5623], ["N", 0.331, 0.4903, 0.5636], ["N", 0.494, 0.8302, 0.5603], ["N", 0.4971, 0.3289, 0.5595], ["N", 0.6669, 0.6713, 0.5585], ["N", 0.8253, 0.9958, 0.5618], ["N", 0.6655, 0.1668, 0.5599], ["N", 0.8306, 0.5026, 0.5618], ["N", 0.0037, 0.8259, 0.5586], ["N", 0.9981, 0.3367, 0.5629], ["Ga", 0.1664, 0.666, 0.5212], ["Ga", 0.3329, 0.0003, 0.5212], ["Ga", 0.1656, 0.1658, 0.5218], ["Ga", 0.3326, 0.4981, 0.5224], ["Ga", 0.4994, 0.8326, 0.521], ["Ga", 0.4998, 0.3325, 0.5206], ["Ga", 0.6671, 0.6676, 0.5201], ["Ga", 0.8312, 0.9992, 0.5215], ["Ga", 0.6666, 0.1667, 0.5207], ["Ga", 0.8336, 0.5009, 0.5216], ["Ga", 0.0008, 0.8321, 0.52], ["Ga", 0.0001, 0.3345, 0.5223], ["N", 0.0, 0.5, 0.5076], ["N", 0.1667, 0.8333, 0.5076], ["N", 0.0, 0.0, 0.5076], ["N", 0.1667, 0.3333, 0.5076], ["N", 0.3333, 0.6667, 0.5076], ["N", 0.3333, 0.1667, 0.5076], ["N", 0.5, 0.5, 0.5076], ["N", 0.6667, 0.8333, 0.5076], ["N", 0.5, 0.0, 0.5076], ["N", 0.6667, 0.3333, 0.5076], ["N", 0.8333, 0.6667, 0.5076], ["N", 0.8333, 0.1667, 0.5076], ["Ga", 0.0, 0.5, 0.4676], ["Ga", 0.1667, 0.8333, 0.4676], ["Ga", 0.0, 0.0, 0.4676], ["Ga", 0.1667, 0.3333, 0.4676], ["Ga", 0.3333, 0.6667, 0.4676], ["Ga", 0.3333, 0.1667, 0.4676], ["Ga", 0.5, 0.5, 0.4676], ["Ga", 0.6667, 0.8333, 0.4676], ["Ga", 0.5, 0.0, 0.4676], ["Ga", 0.6667, 0.3333, 0.4676], ["Ga", 0.8333, 0.6667, 0.4676], ["Ga", 0.8333, 0.1667, 0.4676], ["N", 0.1667, 0.6667, 0.4545], ["N", 0.3333, 1.0, 0.4545], ["N", 0.1667, 0.1667, 0.4545], ["N", 0.3333, 0.5, 0.4545], ["N", 0.5, 0.8333, 0.4545], ["N", 0.5, 0.3333, 0.4545], ["N", 0.6667, 0.6667, 0.4545], ["N", 0.8333, 1.0, 0.4545], ["N", 0.6667, 0.1667, 0.4545], ["N", 0.8333, 0.5, 0.4545], ["N", 0.0, 0.8333, 0.4545], ["N", 1.0, 0.3333, 0.4545], ["Ga", 0.1667, 0.6667, 0.4145], ["Ga", 0.3333, 1.0, 0.4145], ["Ga", 0.1667, 0.1667, 0.4145], ["Ga", 0.3333, 0.5, 0.4145], ["Ga", 0.5, 0.8333, 0.4145], ["Ga", 0.5, 0.3333, 0.4145], ["Ga", 0.6667, 0.6667, 0.4145], ["Ga", 0.8333, 1.0, 0.4145], ["Ga", 0.6667, 0.1667, 0.4145], ["Ga", 0.8333, 0.5, 0.4145], ["Ga", 0.0, 0.8333, 0.4145], ["Ga", 1.0, 0.3333, 0.4145], ["N", 0.0, 0.5, 0.4014], ["N", 0.1667, 0.8333, 0.4014], ["N", 0.0, 0.0, 0.4014], ["N", 0.1667, 0.3333, 0.4014], ["N", 0.3333, 0.6667, 0.4014], ["N", 0.3333, 0.1667, 0.4014], ["N", 0.5, 0.5, 0.4014], ["N", 0.6667, 0.8333, 0.4014], ["N", 0.5, 0.0, 0.4014], ["N", 0.6667, 0.3333, 0.4014], ["N", 0.8333, 0.6667, 0.4014], ["N", 0.8333, 0.1667, 0.4014], ["Ga", 0.0, 0.5, 0.3614], ["Ga", 0.1667, 0.8333, 0.3614], ["Ga", 0.0, 0.0, 0.3614], ["Ga", 0.1667, 0.3333, 0.3614], ["Ga", 0.3333, 0.6667, 0.3614], ["Ga", 0.3333, 0.1667, 0.3614], ["Ga", 0.5, 0.5, 0.3614], ["Ga", 0.6667, 0.8333, 0.3614], ["Ga", 0.5, 0.0, 0.3614], ["Ga", 0.6667, 0.3333, 0.3614], ["Ga", 0.8333, 0.6667, 0.3614], ["Ga", 0.8333, 0.1667, 0.3614], ["N", 0.1667, 0.6667, 0.3483], ["N", 0.3333, 1.0, 0.3483], ["N", 0.1667, 0.1667, 0.3483], ["N", 0.3333, 0.5, 0.3483], ["N", 0.5, 0.8333, 0.3483], ["N", 0.5, 0.3333, 0.3483], ["N", 0.6667, 0.6667, 0.3483], ["N", 0.8333, 1.0, 0.3483], ["N", 0.6667, 0.1667, 0.3483], ["N", 0.8333, 0.5, 0.3483], ["N", 0.0, 0.8333, 0.3483], ["N", 1.0, 0.3333, 0.3483], ["H", 0.3333, 1.0, 0.3274], ["H", 0.1667, 0.1667, 0.3274], ["H", 0.3333, 0.5, 0.3274], ["H", 0.5, 0.8333, 0.3274], ["H", 0.6667, 0.6667, 0.3274], ["H", 0.6667, 0.1667, 0.3274], ["H", 0.8333, 0.5, 0.3274], ["H", 0.0, 0.8333, 0.3274], ["H", 1.0, 0.3333, 0.3274], ["Ga", 0.0042, 0.5011, 0.9972], ["Ga", 0.1534, 0.8251, 0.0023], ["Ga", 0.0039, 0.9991, 0.0016], ["Ga", 0.1624, 0.3291, 0.9981], ["Ga", 0.3325, 0.6651, 0.0056], ["Ga", 0.3351, 0.1732, 0.0019], ["Ga", 0.5088, 0.5074, 0.9961], ["Ga", 0.6646, 0.8321, 1.0], ["Ga", 0.498, 0.0036, 0.9992], ["Ga", 0.6758, 0.3358, 0.998], ["Ga", 0.841, 0.6683, 0.997], ["Ga", 0.8341, 0.1644, 0.0005], ["N", 0.1672, 0.6656, 0.0141], ["N", 0.3277, 0.9966, 0.0124], ["N", 0.1682, 0.1702, 0.0142], ["N", 0.3324, 0.4961, 0.0116], ["N", 0.4968, 0.8368, 0.0134], ["N", 0.51, 0.342, 0.012], ["N", 0.6689, 0.6686, 0.0126], ["N", 0.833, 0.9977, 0.013], ["N", 0.666, 0.1633, 0.0131], ["N", 0.8411, 0.5028, 0.0121], ["N", 0.9931, 0.832, 0.0161], ["N", 0.9991, 0.3329, 0.0125], ["Ga", 0.1651, 0.6658, 0.0538], ["Ga", 0.3326, 0.9993, 0.0527], ["Ga", 0.1666, 0.1671, 0.0533], ["Ga", 0.3336, 0.4972, 0.0526], ["Ga", 0.501, 0.8354, 0.0535], ["Ga", 0.5033, 0.3364, 0.0521], ["Ga", 0.6676, 0.6664, 0.052], ["Ga", 0.8334, 0.9994, 0.0528], ["Ga", 0.6669, 0.1668, 0.0527], ["Ga", 0.8349, 0.5013, 0.0518], ["Ga", 0.9976, 0.8324, 0.0542], ["Ga", 0.0001, 0.3339, 0.0523], ["N", 0.0, 0.5, 0.0662], ["N", 0.1667, 0.8333, 0.0662], ["N", 0.0, 0.0, 0.0662], ["N", 0.1667, 0.3333, 0.0662], ["N", 0.3333, 0.6667, 0.0662], ["N", 0.3333, 0.1667, 0.0662], ["N", 0.5, 0.5, 0.0662], ["N", 0.6667, 0.8333, 0.0662], ["N", 0.5, 0.0, 0.0662], ["N", 0.6667, 0.3333, 0.0662], ["N", 0.8333, 0.6667, 0.0662], ["N", 0.8333, 0.1667, 0.0662], ["Ga", 0.0, 0.5, 0.1062], ["Ga", 0.1667, 0.8333, 0.1062], ["Ga", 0.0, 0.0, 0.1062], ["Ga", 0.1667, 0.3333, 0.1062], ["Ga", 0.3333, 0.6667, 0.1062], ["Ga", 0.3333, 0.1667, 0.1062], ["Ga", 0.5, 0.5, 0.1062], ["Ga", 0.6667, 0.8333, 0.1062], ["Ga", 0.5, 0.0, 0.1062], ["Ga", 0.6667, 0.3333, 0.1062], ["Ga", 0.8333, 0.6667, 0.1062], ["Ga", 0.8333, 0.1667, 0.1062], ["N", 0.1667, 0.6667, 0.1193], ["N", 0.3333, 1.0, 0.1193], ["N", 0.1667, 0.1667, 0.1193], ["N", 0.3333, 0.5, 0.1193], ["N", 0.5, 0.8333, 0.1193], ["N", 0.5, 0.3333, 0.1193], ["N", 0.6667, 0.6667, 0.1193], ["N", 0.8333, 1.0, 0.1193], ["N", 0.6667, 0.1667, 0.1193], ["N", 0.8333, 0.5, 0.1193], ["N", 0.0, 0.8333, 0.1193], ["N", 1.0, 0.3333, 0.1193], ["Ga", 0.1667, 0.6667, 0.1594], ["Ga", 0.3333, 1.0, 0.1594], ["Ga", 0.1667, 0.1667, 0.1594], ["Ga", 0.3333, 0.5, 0.1594], ["Ga", 0.5, 0.8333, 0.1594], ["Ga", 0.5, 0.3333, 0.1594], ["Ga", 0.6667, 0.6667, 0.1594], ["Ga", 0.8333, 1.0, 0.1594], ["Ga", 0.6667, 0.1667, 0.1594], ["Ga", 0.8333, 0.5, 0.1594], ["Ga", 0.0, 0.8333, 0.1594], ["Ga", 1.0, 0.3333, 0.1594], ["N", 0.0, 0.5, 0.1724], ["N", 0.1667, 0.8333, 0.1724], ["N", 0.0, 0.0, 0.1724], ["N", 0.1667, 0.3333, 0.1724], ["N", 0.3333, 0.6667, 0.1724], ["N", 0.3333, 0.1667, 0.1724], ["N", 0.5, 0.5, 0.1724], ["N", 0.6667, 0.8333, 0.1724], ["N", 0.5, 0.0, 0.1724], ["N", 0.6667, 0.3333, 0.1724], ["N", 0.8333, 0.6667, 0.1724], ["N", 0.8333, 0.1667, 0.1724], ["Ga", 0.0, 0.5, 0.2125], ["Ga", 0.1667, 0.8333, 0.2125], ["Ga", 0.0, 0.0, 0.2125], ["Ga", 0.1667, 0.3333, 0.2125], ["Ga", 0.3333, 0.6667, 0.2125], ["Ga", 0.3333, 0.1667, 0.2125], ["Ga", 0.5, 0.5, 0.2125], ["Ga", 0.6667, 0.8333, 0.2125], ["Ga", 0.5, 0.0, 0.2125], ["Ga", 0.6667, 0.3333, 0.2125], ["Ga", 0.8333, 0.6667, 0.2125], ["Ga", 0.8333, 0.1667, 0.2125], ["N", 0.1667, 0.6667, 0.2256], ["N", 0.3333, 1.0, 0.2256], ["N", 0.1667, 0.1667, 0.2256], ["N", 0.3333, 0.5, 0.2256], ["N", 0.5, 0.8333, 0.2256], ["N", 0.5, 0.3333, 0.2256], ["N", 0.6667, 0.6667, 0.2256], ["N", 0.8333, 1.0, 0.2256], ["N", 0.6667, 0.1667, 0.2256], ["N", 0.8333, 0.5, 0.2256], ["N", 0.0, 0.8333, 0.2256], ["N", 1.0, 0.3333, 0.2256], ["H", 0.3333, 1.0, 0.2464], ["H", 0.1667, 0.1667, 0.2464], ["H", 0.3333, 0.5, 0.2464], ["H", 0.5, 0.8333, 0.2464], ["H", 0.6667, 0.6667, 0.2464], ["H", 0.6667, 0.1667, 0.2464], ["H", 0.8333, 0.5, 0.2464], ["H", 0.0, 0.8333, 0.2464], ["H", 1.0, 0.3333, 0.2464], ["O", 0.6054, 0.8204, 0.9648], ["O", 0.0719, 0.4641, 0.7087], ["O", 0.6938, 0.3715, 0.8553], ["O", 0.3551, 0.2431, 0.7657], ["O", 0.4802, 0.7575, 0.6574], ["Si", 0.1809, 0.7405, 0.7989], ["O", 0.3651, 0.196, 0.9656], ["O", 0.6832, 0.9384, 0.6969], ["O", 0.5559, 0.9797, 0.8237], ["Si", 0.6466, 0.1363, 0.6219], ["O", 0.6238, 0.5134, 0.6031], ["O", 0.2376, 0.9409, 0.9446], ["O", 0.9591, 0.7447, 0.6426], ["Sn", 0.5808, 0.6077, 0.8077], ["O", 0.9289, 0.3873, 0.7543], ["O", 0.1361, 0.674, 0.6584], ["Si", 0.0407, 0.4924, 0.9319], ["O", 0.8437, 0.1326, 0.9624], ["O", 0.3518, 0.4878, 0.6922], ["O", 0.9538, 0.3152, 0.8041], ["O", 0.7373, 0.1609, 0.8615], ["O", 0.9808, 0.8266, 0.9223], ["O", 0.4396, 0.6828, 0.9223], ["Si", 0.9906, 0.2081, 0.9437], ["O", 0.0872, 0.5213, 0.9637], ["Si", 0.3611, 0.3849, 0.7789], ["O", 0.5469, 0.1757, 0.7761], ["Si", 0.0712, 0.8792, 0.9499], ["O", 0.726, 0.57, 0.8911], ["O", 0.3085, 0.7373, 0.7091], ["O", 0.8081, 0.2555, 0.7088], ["O", 0.0911, 0.9839, 0.7491], ["O", 0.1226, 0.5825, 0.7865], ["Sn", 0.5643, 0.0092, 0.7821], ["O", 0.1755, 0.5418, 0.9117], ["O", 0.8314, 0.0563, 0.8273], ["O", 0.1723, 0.8283, 0.611], ["O", 0.9984, 0.2082, 0.7284], ["O", 0.4856, 0.5437, 0.9603], ["Si", 0.7186, 0.5261, 0.8602], ["O", 0.5071, 0.0074, 0.6102], ["O", 0.3605, 0.5723, 0.8702], ["O", 0.4169, 0.3157, 0.8831], ["O", 0.1177, 0.7888, 0.7241], ["O", 0.8558, 0.6283, 0.8424], ["Sn", 0.7495, 0.9146, 0.901], ["O", 0.2088, 0.2665, 0.6606], ["Si", 0.3851, 0.1568, 0.8882], ["Si", 0.9552, 0.3293, 0.7256], ["Si", 0.0713, 0.1812, 0.6411], ["O", 0.4882, 0.1283, 0.8691], ["O", 0.5072, 0.5235, 0.771], ["Si", 0.4775, 0.2155, 0.751], ["O", 0.8747, 0.8341, 0.6001], ["O", 0.6672, 0.0159, 0.9164], ["Sn", 0.3556, 0.3992, 0.8552], ["O", 0.4378, 0.1495, 0.9186], ["Si", 0.3565, 0.4067, 0.6649], ["O", 0.7559, 0.6082, 0.9633], ["Si", 0.6563, 0.2365, 0.8737], ["Si", 0.967, 0.4432, 0.7855], ["Sn", 0.0735, 0.0968, 0.8832], ["Si", 0.9213, 0.8604, 0.6321], ["Sn", 0.329, 0.8813, 0.7371], ["O", 0.6923, 0.7414, 0.923], ["O", 0.0448, 0.7602, 0.8032], ["Si", 0.885, 0.6423, 0.8097], ["O", 0.153, 0.2655, 0.8607], ["Sn", 0.7869, 0.8416, 0.6884], ["O", 0.9865, 0.5544, 0.6123], ["Si", 0.5543, 0.69, 0.9442], ["Sn", 0.4178, 0.7726, 0.8462], ["Sn", 0.1044, 0.166, 0.7549], ["Sn", 0.4521, 0.6933, 0.6949], ["Si", 0.8939, 0.1477, 0.7995], ["O", 0.5046, 0.0527, 0.9609], ["O", 0.4875, 0.7118, 0.8149], ["O", 0.4829, 0.3674, 0.6662], ["O", 0.786, 0.8357, 0.6496], ["O", 0.6413, 0.1421, 0.6553], ["O", 0.8617, 0.7173, 0.7436], ["O", 0.6279, 0.8842, 0.8637], ["O", 0.7886, 0.1457, 0.6114], ["O", 0.3467, 0.7807, 0.8829], ["O", 0.9425, 0.1534, 0.6619], ["O", 0.4054, 0.5095, 0.6379], ["Si", 0.6941, 0.0238, 0.8438], ["O", 0.9709, 0.8947, 0.7018], ["O", 0.2199, 0.0477, 0.8846], ["O", 0.6338, 0.6672, 0.7063], ["O", 0.0127, 0.1139, 0.7902], ["O", 0.1279, 0.2804, 0.9618], ["O", 0.0344, 0.9859, 0.9655], ["O", 0.7425, 0.3291, 0.9641], ["O", 0.5091, 0.8964, 0.7489], ["O", 0.8604, 0.5632, 0.6969], ["O", 0.6504, 0.2856, 0.6123], ["O", 0.7019, 0.2837, 0.9046], ["Sn", 0.7729, 0.1274, 0.6787], ["O", 0.2912, 0.8616, 0.778], ["Si", 0.3822, 0.0847, 0.948], ["O", 0.3459, 0.2156, 0.6109], ["Sn", 0.7188, 0.5495, 0.7228], ["O", 0.0441, 0.0232, 0.6345], ["O", 0.3735, 0.4004, 0.8132], ["O", 0.981, 0.1039, 0.9187], ["O", 0.3949, 0.0829, 0.7306], ["O", 0.9451, 0.5501, 0.9209], ["Si", 0.446, 0.6719, 0.6283], ["Si", 0.3255, 0.6422, 0.8986], ["Si", 0.0041, 0.8456, 0.7307], ["O", 0.8914, 0.9398, 0.8742], ["O", 0.0437, 0.7506, 0.9707], ["O", 0.2196, 0.3664, 0.7661], ["O", 0.8603, 0.4945, 0.7966], ["O", 0.7654, 0.0886, 0.7781], ["O", 0.5897, 0.3616, 0.7358], ["O", 0.5794, 0.7419, 0.6086], ["Si", 0.0692, 0.6973, 0.6298], ["O", 0.3117, 0.6544, 0.612], ["O", 0.2545, 0.7575, 0.8278], ["Sn", 0.0656, 0.6267, 0.6952], ["O", 0.9539, 0.3188, 0.9279], ["Sn", 0.8245, 0.6313, 0.9258], ["Sn", 0.5216, 0.3531, 0.6272], ["Sn", 0.7078, 0.1836, 0.9376], ["O", 0.0908, 0.266, 0.6133], ["O", 0.5811, 0.5316, 0.8461], ["O", 0.7748, 0.6842, 0.7974]]}, "structure_after_r2scan": {"lattice_angstrom": [[9.567, 5.524, 0.0], [-9.567, 5.524, 0.0], [0.0, 0.0, 48.895]], "sites_fractional": [["Ga", 0.0007, 0.5077, 0.5763], ["Ga", 0.1705, 0.8323, 0.573], ["Ga", 0.9885, 0.9821, 0.5721], ["Ga", 0.1562, 0.3201, 0.578], ["Ga", 0.3305, 0.6648, 0.5748], ["Ga", 0.3311, 0.1671, 0.5742], ["Ga", 0.5106, 0.5034, 0.5728], ["Ga", 0.6561, 0.8265, 0.5751], ["Ga", 0.4971, 0.9981, 0.5731], ["Ga", 0.6656, 0.3335, 0.572], ["Ga", 0.8309, 0.6752, 0.5731], ["Ga", 0.8315, 0.1665, 0.5747], ["N", 0.167, 0.6639, 0.5604], ["N", 0.3331, 0.0023, 0.5608], ["N", 0.1572, 0.1572, 0.5621], ["N", 0.3308, 0.4913, 0.5641], ["N", 0.4949, 0.8314, 0.5603], ["N", 0.4983, 0.3303, 0.5595], ["N", 0.6681, 0.6724, 0.5588], ["N", 0.8269, 0.9966, 0.5621], ["N", 0.6667, 0.1672, 0.5599], ["N", 0.8321, 0.5041, 0.5621], ["N", 0.0047, 0.8278, 0.5583], ["N", 0.9991, 0.3368, 0.5631], ["Ga", 0.1667, 0.6662, 0.521], ["Ga", 0.3334, 0.0006, 0.5209], ["Ga", 0.1656, 0.1659, 0.5215], ["Ga", 0.3323, 0.4983, 0.5222], ["Ga", 0.4994, 0.833, 0.5209], ["Ga", 0.4997, 0.3326, 0.5203], ["Ga", 0.6672, 0.6679, 0.5199], ["Ga", 0.8314, 0.9993, 0.5214], ["Ga", 0.6666, 0.1664, 0.5205], ["Ga", 0.834, 0.5012, 0.5213], ["Ga", 0.0011, 0.8325, 0.5196], ["Ga", 0.0003, 0.3345, 0.5222], ["N", 0.0, 0.5, 0.5076], ["N", 0.1667, 0.8333, 0.5076], ["N", 0.0, 0.0, 0.5076], ["N", 0.1667, 0.3333, 0.5076], ["N", 0.3333, 0.6667, 0.5076], ["N", 0.3333, 0.1667, 0.5076], ["N", 0.5, 0.5, 0.5076], ["N", 0.6667, 0.8333, 0.5076], ["N", 0.5, 0.0, 0.5076], ["N", 0.6667, 0.3333, 0.5076], ["N", 0.8333, 0.6667, 0.5076], ["N", 0.8333, 0.1667, 0.5076], ["Ga", 0.0, 0.5, 0.4676], ["Ga", 0.1667, 0.8333, 0.4676], ["Ga", 0.0, 0.0, 0.4676], ["Ga", 0.1667, 0.3333, 0.4676], ["Ga", 0.3333, 0.6667, 0.4676], ["Ga", 0.3333, 0.1667, 0.4676], ["Ga", 0.5, 0.5, 0.4676], ["Ga", 0.6667, 0.8333, 0.4676], ["Ga", 0.5, 0.0, 0.4676], ["Ga", 0.6667, 0.3333, 0.4676], ["Ga", 0.8333, 0.6667, 0.4676], ["Ga", 0.8333, 0.1667, 0.4676], ["N", 0.1667, 0.6667, 0.4545], ["N", 0.3333, 1.0, 0.4545], ["N", 0.1667, 0.1667, 0.4545], ["N", 0.3333, 0.5, 0.4545], ["N", 0.5, 0.8333, 0.4545], ["N", 0.5, 0.3333, 0.4545], ["N", 0.6667, 0.6667, 0.4545], ["N", 0.8333, 1.0, 0.4545], ["N", 0.6667, 0.1667, 0.4545], ["N", 0.8333, 0.5, 0.4545], ["N", 0.0, 0.8333, 0.4545], ["N", 1.0, 0.3333, 0.4545], ["Ga", 0.1667, 0.6667, 0.4145], ["Ga", 0.3333, 1.0, 0.4145], ["Ga", 0.1667, 0.1667, 0.4145], ["Ga", 0.3333, 0.5, 0.4145], ["Ga", 0.5, 0.8333, 0.4145], ["Ga", 0.5, 0.3333, 0.4145], ["Ga", 0.6667, 0.6667, 0.4145], ["Ga", 0.8333, 1.0, 0.4145], ["Ga", 0.6667, 0.1667, 0.4145], ["Ga", 0.8333, 0.5, 0.4145], ["Ga", 0.0, 0.8333, 0.4145], ["Ga", 1.0, 0.3333, 0.4145], ["N", 0.0, 0.5, 0.4014], ["N", 0.1667, 0.8333, 0.4014], ["N", 0.0, 0.0, 0.4014], ["N", 0.1667, 0.3333, 0.4014], ["N", 0.3333, 0.6667, 0.4014], ["N", 0.3333, 0.1667, 0.4014], ["N", 0.5, 0.5, 0.4014], ["N", 0.6667, 0.8333, 0.4014], ["N", 0.5, 0.0, 0.4014], ["N", 0.6667, 0.3333, 0.4014], ["N", 0.8333, 0.6667, 0.4014], ["N", 0.8333, 0.1667, 0.4014], ["Ga", 0.0, 0.5, 0.3614], ["Ga", 0.1667, 0.8333, 0.3614], ["Ga", 0.0, 0.0, 0.3614], ["Ga", 0.1667, 0.3333, 0.3614], ["Ga", 0.3333, 0.6667, 0.3614], ["Ga", 0.3333, 0.1667, 0.3614], ["Ga", 0.5, 0.5, 0.3614], ["Ga", 0.6667, 0.8333, 0.3614], ["Ga", 0.5, 0.0, 0.3614], ["Ga", 0.6667, 0.3333, 0.3614], ["Ga", 0.8333, 0.6667, 0.3614], ["Ga", 0.8333, 0.1667, 0.3614], ["N", 0.1667, 0.6667, 0.3483], ["N", 0.3333, 1.0, 0.3483], ["N", 0.1667, 0.1667, 0.3483], ["N", 0.3333, 0.5, 0.3483], ["N", 0.5, 0.8333, 0.3483], ["N", 0.5, 0.3333, 0.3483], ["N", 0.6667, 0.6667, 0.3483], ["N", 0.8333, 1.0, 0.3483], ["N", 0.6667, 0.1667, 0.3483], ["N", 0.8333, 0.5, 0.3483], ["N", 0.0, 0.8333, 0.3483], ["N", 1.0, 0.3333, 0.3483], ["H", 0.3333, 1.0, 0.3274], ["H", 0.1667, 0.1667, 0.3274], ["H", 0.3333, 0.5, 0.3274], ["H", 0.5, 0.8333, 0.3274], ["H", 0.6667, 0.6667, 0.3274], ["H", 0.6667, 0.1667, 0.3274], ["H", 0.8333, 0.5, 0.3274], ["H", 0.0, 0.8333, 0.3274], ["H", 1.0, 0.3333, 0.3274], ["Ga", 0.0074, 0.5034, 0.9974], ["Ga", 0.1564, 0.8272, 0.0018], ["Ga", 0.0055, 0.9994, 0.0012], ["Ga", 0.1645, 0.33, 0.9986], ["Ga", 0.3326, 0.6659, 0.0053], ["Ga", 0.3375, 0.1756, 0.0019], ["Ga", 0.5083, 0.5083, 0.9965], ["Ga", 0.6658, 0.8341, 0.0001], ["Ga", 0.4986, 0.0054, 0.9989], ["Ga", 0.6775, 0.3376, 0.9979], ["Ga", 0.8359, 0.6669, 0.9988], ["Ga", 0.8367, 0.1658, 0.0006], ["N", 0.168, 0.6672, 0.0141], ["N", 0.3297, 0.999, 0.0121], ["N", 0.1692, 0.1701, 0.0141], ["N", 0.3337, 0.4976, 0.0116], ["N", 0.4978, 0.8381, 0.0129], ["N", 0.512, 0.3441, 0.012], ["N", 0.668, 0.6699, 0.013], ["N", 0.8354, 0.9992, 0.0127], ["N", 0.6679, 0.1646, 0.0125], ["N", 0.8425, 0.5031, 0.0122], ["N", 0.9944, 0.8312, 0.0153], ["N", 0.001, 0.3345, 0.0124], ["Ga", 0.1651, 0.6662, 0.0538], ["Ga", 0.3329, 0.9996, 0.0528], ["Ga", 0.1667, 0.1671, 0.0534], ["Ga", 0.3336, 0.4975, 0.0528], ["Ga", 0.5009, 0.8355, 0.0534], ["Ga", 0.5035, 0.3367, 0.0523], ["Ga", 0.6671, 0.6666, 0.0525], ["Ga", 0.8338, 0.9997, 0.0529], ["Ga", 0.667, 0.1669, 0.0527], ["Ga", 0.835, 0.5008, 0.0521], ["Ga", 0.9979, 0.8325, 0.054], ["Ga", 0.0003, 0.3341, 0.0525], ["N", 0.0, 0.5, 0.0662], ["N", 0.1667, 0.8333, 0.0662], ["N", 0.0, 0.0, 0.0662], ["N", 0.1667, 0.3333, 0.0662], ["N", 0.3333, 0.6667, 0.0662], ["N", 0.3333, 0.1667, 0.0662], ["N", 0.5, 0.5, 0.0662], ["N", 0.6667, 0.8333, 0.0662], ["N", 0.5, 0.0, 0.0662], ["N", 0.6667, 0.3333, 0.0662], ["N", 0.8333, 0.6667, 0.0662], ["N", 0.8333, 0.1667, 0.0662], ["Ga", 0.0, 0.5, 0.1062], ["Ga", 0.1667, 0.8333, 0.1062], ["Ga", 0.0, 0.0, 0.1062], ["Ga", 0.1667, 0.3333, 0.1062], ["Ga", 0.3333, 0.6667, 0.1062], ["Ga", 0.3333, 0.1667, 0.1062], ["Ga", 0.5, 0.5, 0.1062], ["Ga", 0.6667, 0.8333, 0.1062], ["Ga", 0.5, 0.0, 0.1062], ["Ga", 0.6667, 0.3333, 0.1062], ["Ga", 0.8333, 0.6667, 0.1062], ["Ga", 0.8333, 0.1667, 0.1062], ["N", 0.1667, 0.6667, 0.1193], ["N", 0.3333, 1.0, 0.1193], ["N", 0.1667, 0.1667, 0.1193], ["N", 0.3333, 0.5, 0.1193], ["N", 0.5, 0.8333, 0.1193], ["N", 0.5, 0.3333, 0.1193], ["N", 0.6667, 0.6667, 0.1193], ["N", 0.8333, 1.0, 0.1193], ["N", 0.6667, 0.1667, 0.1193], ["N", 0.8333, 0.5, 0.1193], ["N", 0.0, 0.8333, 0.1193], ["N", 1.0, 0.3333, 0.1193], ["Ga", 0.1667, 0.6667, 0.1594], ["Ga", 0.3333, 1.0, 0.1594], ["Ga", 0.1667, 0.1667, 0.1594], ["Ga", 0.3333, 0.5, 0.1594], ["Ga", 0.5, 0.8333, 0.1594], ["Ga", 0.5, 0.3333, 0.1594], ["Ga", 0.6667, 0.6667, 0.1594], ["Ga", 0.8333, 1.0, 0.1594], ["Ga", 0.6667, 0.1667, 0.1594], ["Ga", 0.8333, 0.5, 0.1594], ["Ga", 0.0, 0.8333, 0.1594], ["Ga", 1.0, 0.3333, 0.1594], ["N", 0.0, 0.5, 0.1724], ["N", 0.1667, 0.8333, 0.1724], ["N", 0.0, 0.0, 0.1724], ["N", 0.1667, 0.3333, 0.1724], ["N", 0.3333, 0.6667, 0.1724], ["N", 0.3333, 0.1667, 0.1724], ["N", 0.5, 0.5, 0.1724], ["N", 0.6667, 0.8333, 0.1724], ["N", 0.5, 0.0, 0.1724], ["N", 0.6667, 0.3333, 0.1724], ["N", 0.8333, 0.6667, 0.1724], ["N", 0.8333, 0.1667, 0.1724], ["Ga", 0.0, 0.5, 0.2125], ["Ga", 0.1667, 0.8333, 0.2125], ["Ga", 0.0, 0.0, 0.2125], ["Ga", 0.1667, 0.3333, 0.2125], ["Ga", 0.3333, 0.6667, 0.2125], ["Ga", 0.3333, 0.1667, 0.2125], ["Ga", 0.5, 0.5, 0.2125], ["Ga", 0.6667, 0.8333, 0.2125], ["Ga", 0.5, 0.0, 0.2125], ["Ga", 0.6667, 0.3333, 0.2125], ["Ga", 0.8333, 0.6667, 0.2125], ["Ga", 0.8333, 0.1667, 0.2125], ["N", 0.1667, 0.6667, 0.2256], ["N", 0.3333, 1.0, 0.2256], ["N", 0.1667, 0.1667, 0.2256], ["N", 0.3333, 0.5, 0.2256], ["N", 0.5, 0.8333, 0.2256], ["N", 0.5, 0.3333, 0.2256], ["N", 0.6667, 0.6667, 0.2256], ["N", 0.8333, 1.0, 0.2256], ["N", 0.6667, 0.1667, 0.2256], ["N", 0.8333, 0.5, 0.2256], ["N", 0.0, 0.8333, 0.2256], ["N", 1.0, 0.3333, 0.2256], ["H", 0.3333, 1.0, 0.2464], ["H", 0.1667, 0.1667, 0.2464], ["H", 0.3333, 0.5, 0.2464], ["H", 0.5, 0.8333, 0.2464], ["H", 0.6667, 0.6667, 0.2464], ["H", 0.6667, 0.1667, 0.2464], ["H", 0.8333, 0.5, 0.2464], ["H", 0.0, 0.8333, 0.2464], ["H", 1.0, 0.3333, 0.2464], ["O", 0.618, 0.8295, 0.9641], ["O", 0.0849, 0.5097, 0.7106], ["O", 0.7079, 0.3802, 0.8552], ["O", 0.4416, 0.2673, 0.7747], ["O", 0.497, 0.7752, 0.6578], ["Si", 0.1986, 0.759, 0.7997], ["O", 0.3692, 0.2037, 0.9657], ["O", 0.6971, 0.9712, 0.6973], ["O", 0.6068, 0.0135, 0.8202], ["Si", 0.6505, 0.145, 0.6218], ["O", 0.6148, 0.516, 0.6042], ["O", 0.243, 0.9668, 0.9386], ["O", 0.9735, 0.7455, 0.6438], ["Sn", 0.6111, 0.6354, 0.8091], ["O", 0.9387, 0.4163, 0.7555], ["O", 0.1506, 0.6796, 0.6584], ["Si", 0.0538, 0.5031, 0.9313], ["O", 0.8506, 0.1451, 0.9616], ["O", 0.3672, 0.5034, 0.693], ["O", 0.9451, 0.3302, 0.805], ["O", 0.7637, 0.1784, 0.8611], ["O", 0.9833, 0.835, 0.9215], ["O", 0.4525, 0.6882, 0.9214], ["Si", 0.9995, 0.2205, 0.9436], ["O", 0.0916, 0.5265, 0.9635], ["Si", 0.4178, 0.399, 0.7786], ["O", 0.6434, 0.2153, 0.7697], ["Si", 0.0814, 0.8926, 0.9484], ["O", 0.7278, 0.5661, 0.8931], ["O", 0.342, 0.7709, 0.7095], ["O", 0.8293, 0.2904, 0.7081], ["O", 0.1119, 0.0182, 0.7503], ["O", 0.1303, 0.5939, 0.7906], ["Sn", 0.6343, 0.0405, 0.7797], ["O", 0.1896, 0.5572, 0.9109], ["O", 0.8744, 0.0835, 0.8283], ["O", 0.1777, 0.832, 0.6103], ["O", 0.0249, 0.2553, 0.7291], ["O", 0.4963, 0.5515, 0.9603], ["Si", 0.7305, 0.5327, 0.8619], ["O", 0.5129, 0.0129, 0.6105], ["O", 0.3753, 0.5852, 0.8688], ["O", 0.4381, 0.3283, 0.8801], ["O", 0.1413, 0.8294, 0.7214], ["O", 0.8719, 0.6412, 0.8458], ["Sn", 0.7811, 0.9333, 0.9046], ["O", 0.2079, 0.2818, 0.6618], ["Si", 0.4045, 0.171, 0.8873], ["Si", 0.9721, 0.369, 0.7263], ["Si", 0.0757, 0.1801, 0.6422], ["O", 0.5071, 0.1353, 0.8694], ["O", 0.5619, 0.5475, 0.7719], ["Si", 0.5375, 0.2449, 0.7518], ["O", 0.8898, 0.8398, 0.6015], ["O", 0.6786, 0.0234, 0.9153], ["Sn", 0.3735, 0.4142, 0.8536], ["O", 0.4567, 0.1755, 0.9183], ["Si", 0.3608, 0.4192, 0.6651], ["O", 0.7704, 0.6196, 0.9638], ["Si", 0.6756, 0.2459, 0.8737], ["Si", 0.9705, 0.4655, 0.7872], ["Sn", 0.0914, 0.1112, 0.8827], ["Si", 0.9324, 0.8596, 0.6334], ["Sn", 0.3566, 0.9049, 0.7381], ["O", 0.7042, 0.7488, 0.9229], ["O", 0.0695, 0.7821, 0.8089], ["Si", 0.9076, 0.6719, 0.8136], ["O", 0.1715, 0.2789, 0.8598], ["Sn", 0.8074, 0.8843, 0.6877], ["O", 0.9989, 0.5554, 0.6126], ["Si", 0.5649, 0.6971, 0.944], ["Sn", 0.4478, 0.7938, 0.8464], ["Sn", 0.1233, 0.1993, 0.7541], ["Sn", 0.4671, 0.7079, 0.695], ["Si", 0.9372, 0.1796, 0.8013], ["O", 0.5035, 0.0555, 0.9597], ["O", 0.5122, 0.7339, 0.8141], ["O", 0.4791, 0.3699, 0.6653], ["O", 0.7932, 0.8236, 0.6511], ["O", 0.6475, 0.1588, 0.6553], ["O", 0.8895, 0.7505, 0.7456], ["O", 0.6516, 0.9018, 0.8618], ["O", 0.7945, 0.1574, 0.6119], ["O", 0.3659, 0.7946, 0.8823], ["O", 0.9379, 0.1367, 0.6634], ["O", 0.4063, 0.5237, 0.6388], ["Si", 0.7289, 0.0445, 0.8432], ["O", 0.9847, 0.9328, 0.7039], ["O", 0.2386, 0.0635, 0.8832], ["O", 0.6549, 0.7056, 0.7079], ["O", 0.0853, 0.1962, 0.7932], ["O", 0.1355, 0.2872, 0.9619], ["O", 0.0364, 0.9909, 0.9649], ["O", 0.738, 0.3339, 0.963], ["O", 0.5266, 0.9031, 0.7526], ["O", 0.8668, 0.5989, 0.6977], ["O", 0.6501, 0.2908, 0.6118], ["O", 0.7202, 0.2921, 0.9045], ["Sn", 0.7856, 0.1574, 0.6786], ["O", 0.273, 0.8628, 0.7743], ["Si", 0.3891, 0.0991, 0.9468], ["O", 0.3423, 0.2124, 0.6107], ["Sn", 0.7352, 0.5878, 0.726], ["O", 0.0534, 0.0221, 0.6386], ["O", 0.3974, 0.4265, 0.8115], ["O", 0.9908, 0.1122, 0.9186], ["O", 0.437, 0.109, 0.7328], ["O", 0.9599, 0.5622, 0.9196], ["Si", 0.4567, 0.6874, 0.6286], ["Si", 0.3401, 0.6541, 0.8978], ["Si", 0.0272, 0.8802, 0.7314], ["O", 0.9068, 0.9577, 0.874], ["O", 0.0727, 0.7695, 0.9679], ["O", 0.2975, 0.3771, 0.7573], ["O", 0.8703, 0.5259, 0.7975], ["O", 0.8304, 0.0922, 0.7763], ["O", 0.6207, 0.389, 0.7336], ["O", 0.5921, 0.758, 0.6095], ["Si", 0.0823, 0.7003, 0.6294], ["O", 0.3233, 0.6716, 0.6122], ["O", 0.2999, 0.7952, 0.8253], ["Sn", 0.0681, 0.6612, 0.694], ["O", 0.9718, 0.3313, 0.9263], ["Sn", 0.8361, 0.637, 0.9267], ["Sn", 0.5168, 0.3514, 0.6267], ["Sn", 0.7065, 0.1848, 0.9378], ["O", 0.088, 0.2546, 0.6135], ["O", 0.6001, 0.5456, 0.8462], ["O", 0.8104, 0.733, 0.8024]]}, "definitions": "The barrier for holes is the channel's valence edge less the insulator's, and that for electrons is the insulator's conduction edge less the channel's. By our own rule, the glass's valence edge passes over one filled level for every 20 anions, which in oxides usually puts it 0.2 to 0.7 eV under the highest, and with nitrogen can put it further. Its conduction edge passes over up to as many empty levels that are spread over fewer than ten atoms.", "run_times": ["r²SCAN and HSE06 on the channel's crystal (4 atoms): 11 s on 16 vCPUs (Intel Xeon).", "melt, quench and vibrations of the glass with PET-MAD, 6 runs (114 atoms): 1,793 to 2,736 s each on 4 vCPUs (AMD EPYC).", "r²SCAN relaxation of the glass in the DFT code, 6 runs (114 atoms): 236 to 503 s each on 16 vCPUs (AMD EPYC).", "levels of the glass in the DFT code, once with HSE06 and twice with dielectric-dependent PBE0, 6 runs (114 atoms): 287 to 449 s each on 16 vCPUs (AMD EPYC).", "melt and quench of the insulator on the channel with PET-MAD, 10 runs (297 atoms): 664 to 1,768 s each on 16 vCPUs (AMD EPYC, Intel Xeon).", "r²SCAN relaxation of the stack in the DFT code, 10 runs (387 atoms): 360 to 1,059 s each on 16 vCPUs (AMD EPYC, Intel Xeon)."]}